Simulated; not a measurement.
{"material": "amorphous SiO₂/largely crystalline HfO₂ with an oxide layer of 50% Ge and 50% Li, at 3.6×10¹⁴ cations/cm²", "family": "thinner and thicker dipole layers between amorphous silica and largely crystalline hafnia", "design": {"dopant": "Li", "codopant": "Ge", "share": 50, "cations": 4}, "added_cations_1e14_per_cm2": {"Ge": 1.81, "Li": 1.81}, "method": "Learned potentials made this structure. NEP89 quenched the two films, and PET-MAD relaxed them, and then, with every mass set to 25 u, melted the middle of the stack at 5000 K, held it at 3200 K for 4.5 ps, cooled it to 1400 K in 9 ps and then to 100 K, and relaxed it. r²SCAN at 500 eV (PAW, Γ point, dipole correction) then relaxed it for up to 12 steps, towards 0.12 eV/Å. Atoms tagged 0 stayed where the potentials put them, and those tagged 2 moved as one body. The undoped stacks' and crystalline oxides' values were calculated beforehand in the DFT code, with the same PAW files. A threshold shift is the vacuum step of a blank, which is the same stack with a layer of HfO₂, less this stack's. The blank's layer has as many cations as this one. What HSE06 adds to the blank is taken from a blank with eight. No cell was tested for whether bonds still join the silica to the hafnia.", "check_against_measurements": "At this dose the method failed its check. With La, Al and Y, mean shifts from the blank were 0.165 V off, where predicting no shift gives 0.166, though the three came out in the measured order. From the stack with no layer, which wasn't the check's zero, they were 0.05 V off. The measured values were interpolated or scaled from other doses, and the other elements and quantities are unchecked at this one. No measured shift was compared for Ge. No measured shift was compared for Li.", "limits": "There is no silicon channel, gate metal or fixed charge, and the layer was put at the interface by hand. The potentials have no explicit long-range electrostatics. PET-MAD's energies favour large dipoles more than r²SCAN's do, so it probably exaggerates differences between layers. The slab's free faces can set its gap. The melt's height is fixed by an assumed volume for each oxide, which the added thickness mostly repeats.", "note": "This is one small glass. Its step scatters from glass to glass by 0.6 to 1.2 V, depending on the layer, so only the mean of many is a prediction. A state's shares are as the DFT code divides it among the atoms, and another division would give other shares.", "zero_of_the_shifts": "The blank only adds HfO₂ to HfO₂, which should shift nothing, yet its vacuum step lies 0.21 ± 0.05 V from that of the stack with no layer, for an unknown cause. So the zero of these shifts is unsure by about that much, and those from the blank were mostly more negative than the measured ones.", "threshold_shift_of_all_cells_V": {"mean": -0.476, "standard_error": 0.076, "cells": 126, "mean_from_the_stack_with_no_layer": -0.257}, "r2SCAN": {"vacuum_step_hafnia_less_silica_eV": -1.403, "slab_gap_eV": 4.328, "highest_filled_state_shares": {"O": 0.95, "Si": 0.0, "Hf": 0.05, "Li": 0.0, "Ge": 0.0}, "lowest_empty_state_shares": {"O": 0.44, "Si": 0.0, "Hf": 0.4, "Li": 0.01, "Ge": 0.15}, "threshold_shift_V": 1.112, "largest_force_left_eV_per_angstrom": 0.082, "dopants": {"Ge": {"effective_coordination_number": 4.3, "oxygen_bond_angstrom": 1.808, "share_of_its_oxygens_on_Si": 0.0, "share_of_its_oxygens_on_Hf": 1.0}, "Li": {"effective_coordination_number": 3.1, "oxygen_bond_angstrom": 2.019, "share_of_its_oxygens_on_Si": 0.0, "share_of_its_oxygens_on_Hf": 1.0}}, "Si_O_Si_bridges": 46, "oxygens_on_one_Si": 4, "O_O_bonds": 0}, "structure_from_the_learned_potentials": {"cell_angstrom": [10.5, 10.5, 27.0], "elements": "O O O O Si O O Si O Si O Si O O O O O Si Si O O Si Si Si O Si O O O Si O O O Si Si O O O Si O Si O O Si O Si O O Si O O O O O Si O O O O O O Si O Si Si O O O Si O O Si O O Hf O O O O O Hf O Hf Hf O O O Hf Hf O Hf Hf O O Hf Hf O O O O O O O O O Hf O O Hf Hf O O O O O O O Hf O O O Hf Hf Hf O Hf Hf O O O Hf O O O Hf O O O Hf O Hf O Hf O O Li Ge O Ge Li O O O", "tags": "111010101100111010101010011111110101000001110000000000011001110011110001112212122212112122222111111122121221212212112121112111222212211221112122111111111", "positions_angstrom": [[2.376, 5.776, 11.383], [7.907, 8.313, 9.677], [10.05, 2.167, 11.974], [5.884, 2.443, 5.421], [0.947, 1.628, 12.718], [0.564, 1.267, 5.336], [4.781, 9.632, 12.162], [8.22, 1.629, 8.221], [8.658, 5.941, 9.256], [3.639, 5.398, 10.423], [4.979, 0.571, 7.186], [3.121, 4.092, 7.603], [4.79, 1.697, 11.939], [0.626, 9.472, 9.706], [1.226, 8.101, 11.871], [8.508, 2.124, 5.181], [9.377, 9.34, 11.681], [9.2, 8.319, 5.798], [1.538, 8.391, 8.903], [8.0, 7.351, 5.192], [5.311, 0.69, 9.778], [5.835, 0.018, 8.439], [7.864, 8.959, 11.189], [1.862, 1.843, 8.698], [3.276, 1.653, 5.552], [4.397, 7.856, 8.952], [8.503, 1.952, 9.769], [3.18, 4.961, 8.945], [10.131, 6.114, 11.491], [1.086, 6.692, 11.094], [10.143, 3.994, 10.013], [1.081, 6.945, 9.488], [7.012, 6.582, 7.469], [9.171, 5.172, 10.567], [3.934, 6.487, 6.09], [3.072, 8.703, 9.339], [9.583, 1.3, 7.418], [5.411, 6.386, 5.396], [4.66, 1.943, 6.37], [0.157, 7.94, 5.149], [6.974, 6.236, 5.868], [1.156, 0.142, 12.111], [3.059, 2.048, 9.8], [9.927, 2.445, 10.372], [1.915, 0.639, 7.606], [9.534, 1.0, 5.814], [1.792, 3.168, 7.735], [2.84, 7.321, 5.231], [8.152, 7.243, 8.429], [7.395, 0.229, 8.033], [2.162, 9.77, 5.345], [4.149, 7.168, 7.532], [7.429, 4.682, 5.549], [3.195, 5.057, 6.316], [1.643, 8.293, 5.728], [2.259, 2.51, 12.275], [4.606, 6.71, 10.129], [9.048, 9.944, 5.547], [7.467, 2.858, 7.463], [8.082, 4.467, 11.542], [4.219, 4.064, 11.142], [5.493, 0.34, 11.356], [4.41, 3.12, 7.46], [1.981, 0.748, 5.961], [3.572, 2.563, 11.277], [0.581, 1.634, 9.633], [5.586, 8.918, 8.682], [8.418, 0.41, 16.251], [7.337, 3.072, 5.855], [9.196, 7.953, 7.401], [1.437, 8.235, 7.325], [0.458, 9.428, 11.334], [1.541, 3.887, 15.848], [7.574, 5.488, 14.352], [2.264, 0.582, 21.423], [0.512, 6.98, 21.848], [7.597, 2.224, 14.192], [2.268, 9.828, 19.839], [7.407, 8.779, 18.032], [5.765, 9.836, 19.836], [9.263, 0.583, 21.421], [5.765, 7.308, 20.036], [9.219, 9.672, 17.638], [5.764, 0.585, 21.42], [9.789, 5.67, 15.877], [10.281, 4.204, 13.587], [5.764, 2.058, 20.03], [8.304, 3.93, 13.433], [7.516, 8.422, 20.319], [7.515, 4.54, 21.792], [5.764, 5.835, 21.424], [0.516, 3.168, 20.321], [4.016, 4.539, 21.796], [4.607, 8.991, 15.314], [5.588, 8.373, 13.463], [0.658, 1.969, 16.258], [9.417, 8.214, 16.181], [6.992, 8.544, 15.091], [0.703, 1.544, 14.312], [2.781, 6.258, 17.134], [0.514, 4.538, 21.793], [9.265, 7.304, 20.027], [2.575, 1.234, 16.772], [7.518, 6.982, 21.846], [9.163, 2.914, 16.283], [7.515, 3.172, 20.319], [2.264, 7.301, 20.033], [0.53, 8.586, 18.223], [4.013, 8.42, 20.323], [0.674, 7.203, 16.695], [7.515, 9.79, 21.794], [0.513, 9.787, 21.79], [7.546, 3.425, 18.301], [2.265, 2.051, 20.032], [4.406, 6.878, 13.77], [4.08, 9.08, 18.012], [4.012, 6.981, 21.851], [9.296, 4.427, 17.708], [9.266, 2.054, 20.032], [2.083, 8.622, 16.151], [4.064, 3.694, 18.047], [2.194, 4.526, 17.792], [4.014, 3.171, 20.321], [3.679, 7.223, 15.574], [5.539, 6.426, 16.443], [5.966, 4.644, 17.635], [2.264, 5.831, 21.425], [5.764, 4.586, 19.838], [4.014, 1.731, 21.847], [4.016, 9.789, 21.796], [7.722, 6.785, 15.799], [7.513, 1.732, 21.845], [9.262, 9.831, 19.836], [6.216, 3.351, 16.182], [5.778, 9.458, 16.948], [9.265, 4.581, 19.835], [0.514, 1.729, 21.851], [0.457, 5.74, 18.061], [2.228, 9.966, 17.639], [0.305, 0.443, 17.492], [9.264, 5.834, 21.419], [0.565, 3.189, 18.153], [0.515, 8.417, 20.318], [2.267, 4.58, 19.84], [7.768, 5.806, 17.551], [8.5, 9.702, 14.749], [7.421, 1.967, 15.953], [1.563, 6.478, 14.816], [0.622, 5.015, 14.811], [4.426, 2.066, 16.743], [5.962, 0.864, 16.578], [7.086, 10.414, 11.371], [7.162, 7.977, 12.262]]}, "structure_after_r2SCAN": {"cell_angstrom": [10.5, 10.5, 27.0], "elements": "O O O O Si O O Si O Si O Si O O O O O Si Si O O Si Si Si O Si O O O Si O O O Si Si O O O Si O Si O O Si O Si O O Si O O O O O Si O O O O O O Si O Si Si O O O Si O O Si O O Hf O O O O O Hf O Hf Hf O O O Hf Hf O Hf Hf O O Hf Hf O O O O O O O O O Hf O O Hf Hf O O O O O O O Hf O O O Hf Hf Hf O Hf Hf O O O Hf O O O Hf O O O Hf O Hf O Hf O O Li Ge O Ge Li O O O", "tags": "111010101100111010101010011111110101000001110000000000011001110011110001112212122212112122222111111122121221212212112121112111222212211221112122111111111", "positions_angstrom": [[2.402, 5.794, 11.388], [7.942, 8.354, 9.636], [10.07, 2.184, 11.937], [5.884, 2.443, 5.421], [0.988, 1.652, 12.638], [0.564, 1.267, 5.336], [4.806, 9.626, 12.029], [8.22, 1.629, 8.221], [8.667, 5.949, 9.248], [3.652, 5.403, 10.41], [4.979, 0.571, 7.186], [3.121, 4.092, 7.603], [4.802, 1.703, 11.934], [0.636, 9.474, 9.665], [1.241, 8.131, 11.853], [8.508, 2.124, 5.181], [9.423, 9.421, 11.645], [9.2, 8.319, 5.798], [1.555, 8.388, 8.893], [8.0, 7.351, 5.192], [5.366, 0.768, 9.752], [5.835, 0.018, 8.439], [7.929, 8.999, 11.139], [1.862, 1.843, 8.698], [3.276, 1.653, 5.552], [4.401, 7.854, 8.952], [8.504, 1.99, 9.759], [3.164, 4.964, 8.944], [10.151, 6.15, 11.467], [1.115, 6.711, 11.089], [10.203, 4.019, 9.978], [1.113, 6.945, 9.483], [7.012, 6.582, 7.469], [9.22, 5.188, 10.54], [3.934, 6.487, 6.09], [3.082, 8.705, 9.34], [9.583, 1.3, 7.418], [5.411, 6.386, 5.396], [4.66, 1.943, 6.37], [0.157, 7.94, 5.149], [6.974, 6.236, 5.868], [1.231, 0.181, 12.014], [3.07, 2.028, 9.788], [9.936, 2.477, 10.337], [1.915, 0.639, 7.606], [9.534, 1.0, 5.814], [1.792, 3.168, 7.735], [2.84, 7.321, 5.231], [8.152, 7.243, 8.429], [7.395, 0.229, 8.033], [2.162, 9.77, 5.345], [4.149, 7.168, 7.532], [7.429, 4.682, 5.549], [3.195, 5.057, 6.316], [1.643, 8.293, 5.728], [2.284, 2.559, 12.235], [4.628, 6.701, 10.11], [9.048, 9.944, 5.547], [7.467, 2.858, 7.463], [8.15, 4.449, 11.5], [4.24, 4.066, 11.109], [5.527, 0.376, 11.314], [4.41, 3.12, 7.46], [1.981, 0.748, 5.961], [3.596, 2.57, 11.248], [0.578, 1.635, 9.619], [5.582, 8.93, 8.713], [8.612, 0.482, 16.131], [7.337, 3.072, 5.855], [9.196, 7.953, 7.401], [1.437, 8.235, 7.325], [0.5, 9.46, 11.289], [1.775, 3.933, 15.641], [7.803, 5.52, 14.237], [2.496, 0.666, 21.199], [0.744, 7.064, 21.624], [7.767, 2.192, 14.032], [2.5, 9.912, 19.615], [7.641, 8.829, 17.848], [5.997, 9.92, 19.612], [9.495, 0.667, 21.197], [5.997, 7.393, 19.812], [9.449, 9.726, 17.446], [5.996, 0.67, 21.196], [10.024, 5.73, 15.674], [10.492, 4.23, 13.417], [5.996, 2.143, 19.806], [8.504, 3.923, 13.365], [7.748, 8.506, 20.095], [7.747, 4.624, 21.568], [5.996, 5.919, 21.2], [0.748, 3.252, 20.097], [4.248, 4.623, 21.572], [4.801, 9.083, 15.157], [5.719, 8.457, 13.341], [0.86, 2.03, 16.118], [9.631, 8.282, 15.982], [7.182, 8.653, 14.954], [0.759, 1.512, 14.217], [2.993, 6.33, 16.965], [0.747, 4.622, 21.569], [9.497, 7.388, 19.803], [2.79, 1.303, 16.566], [7.75, 7.066, 21.622], [9.361, 3.004, 16.05], [7.747, 3.256, 20.095], [2.497, 7.385, 19.809], [0.766, 8.646, 18.007], [4.245, 8.504, 20.099], [0.884, 7.262, 16.482], [7.747, 9.874, 21.57], [0.745, 9.872, 21.566], [7.773, 3.484, 18.074], [2.497, 2.135, 19.808], [4.584, 6.942, 13.636], [4.3, 9.113, 17.802], [4.244, 7.065, 21.627], [9.508, 4.512, 17.488], [9.498, 2.138, 19.808], [2.287, 8.698, 15.939], [4.29, 3.764, 17.83], [2.424, 4.589, 17.572], [4.246, 3.256, 20.097], [3.875, 7.315, 15.434], [5.762, 6.507, 16.274], [6.18, 4.722, 17.419], [2.496, 5.916, 21.201], [5.996, 4.671, 19.614], [4.246, 1.815, 21.623], [4.248, 9.874, 21.572], [7.927, 6.874, 15.619], [7.746, 1.817, 21.621], [9.494, 9.916, 19.612], [6.431, 3.437, 15.972], [6.023, 9.541, 16.77], [9.498, 4.665, 19.611], [0.746, 1.813, 21.627], [0.686, 5.803, 17.853], [2.458, 10.031, 17.427], [0.534, 0.504, 17.332], [9.496, 5.918, 21.195], [0.778, 3.265, 17.938], [0.748, 8.502, 20.094], [2.499, 4.664, 19.616], [7.99, 5.88, 17.353], [8.71, 9.781, 14.599], [7.612, 2.03, 15.794], [1.795, 6.526, 14.629], [0.852, 5.065, 14.609], [4.627, 2.164, 16.446], [6.159, 0.945, 16.39], [7.118, 10.434, 11.359], [7.282, 7.964, 12.182]]}, "run_times": ["melt and quench of 2 cells with the learned potential PET-MAD, 64 runs (153 atoms): 1,897 to 5,195 s each on 4 vCPUs (AMD EPYC, Intel Xeon).", "r²SCAN relaxation, 127 runs (153 atoms): 91 to 842 s each on 16 vCPUs (AMD EPYC, Intel Xeon).", "HSE06 single point, 4 runs (153 atoms): 380 to 517 s each on 16 vCPUs (AMD EPYC)."]}